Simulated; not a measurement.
{"fragment": "SiCl2OH", "formula": "SiHOCl2", "covered_by": "O*, 16 in the cell, or 11.8 a nm²", "face": "Mo₃Si(110)", "about": "Part of a network of reactions for the thermal atomic layer deposition of Mo3Si on itself. The slab was cut from the crystal at rev-vdW-DF2's lattice (a = 4.891 Å), and is 6.7 Å thick, with its lowest 44% of atoms held and Si outermost. In rev-vdW-DF2 it had the lowest surface energy of 15 endings of 5 low-index faces that aren't polar, each in its smallest cell, at chemical potentials midway between those of the film's equilibria with its two neighbouring solids. In rev-vdW-DF2's tests of this slab with Cl, CO and an adatom, a finer k-mesh than the energies' moved an energy of adsorption by up to 0.008 eV (0.5%), a wider cell (where the site was the same) by 0.005 eV (0.3%), and more held layers by 0.05 eV (3.1%), where the percentages are of those energies' mean size.", "method": "Plane-wave PAW DFT in our DFT code. rev-vdW-DF2 made the structures and vibrations, from starts that learned potentials proposed, and r²SCAN+rVV10, optB88-vdW and RPBE are single points on those structures. optB88-vdW is close kin to rev-vdW-DF2, so their agreement shows little. RPBE has no dispersion, so it binds large fragments too weakly, to the slab and to each other. A star marks what is adsorbed. Energies are electronic, with no zero-point energy unless they say so. PET-MAD ran with D3 dispersion. The slab is Mo48Si24, with its lowest 32 atoms held, in a cell of 1.35 nm² by 22.5 Å, with a dipole correction. Its k-mesh is 2×2 shifted for structures and 3×3 shifted for energies, which are extrapolated from a Gaussian smearing of 0.2 eV. Each energy had a search for lower electronic states. rev-vdW-DF2's also tested for a magnet, and the other methods have spin only where it found one. In a bond or a structure the slab's atoms are marked (s) and the layer's (l), and z is from the slab's highest atom under the layer alone. Atoms count as bonded within 1.22 times the sum of their covalent radii plus 0.1 Å, and hollows of different stacking aren't told apart. Wavenumbers are with the slab held still, so by the reduced mass the stretch of a bond to one of its atoms is too low, by up to about half where that atom is much the lighter. The layer is held still too, so the stretch of a heavy atom's bond to one of its light atoms can be several times too low. The layer's copies are spectators, and whatever the equation names is added to them. Every structure has that same count, which stay whole on the slab but are arranged anew, and its energy is taken against the layer alone, as its own search arranged it, which needn't be the lowest way. What is added can squeeze the spectators into the rest of a small cell, which can cost more than on a wide face at this coverage. Only a metal atom that is added, bare or in a complex, may bond to spectators, and not if one of its ligands is their like. Any other bond to one counts as another species, and so as another step. Whether such a layer would form, or last at a process's temperature, isn't tested here.", "the_layer_alone_in_rev-vdW-DF2": {"copies_by_their_bonds": {"O to 2 Mo and 1 Si": 14, "O to 2 Si": 2}, "it_rebuilds_the_face": "It moves atoms of the slab by up to about 1.1 Å."}, "known_errors": ["Against 9 binding energies of H, O and small molecules on Ru, Rh and Ir, derived from measurements, the mean absolute error was 0.33 eV (29% of the mean size) in rev-vdW-DF2, 0.49 (43%) in r²SCAN+rVV10, 0.33 (29%) in optB88-vdW and 0.29 (25%) in RPBE. In rev-vdW-DF2, all of them were too strong. RPBE's error is mostly that of NH₃ and two alkanes, which it binds too weakly or not at all. In rev-vdW-DF2, 7 differences between them of over 0.2 eV (0.61 on average) were 25% off, and 100% had the right sign. So rev-vdW-DF2 missed our pass mark (0.2 eV and 25%, with differences under 50% off and 85% right in sign). Trends between faces are barely tested. No measured case had a halogen, a precursor or a large ligand, or was on Mo or a compound.", "That check is of clean faces. Among spectators only two values were checked, water's binding among O on Ru and CO's barrier to burning among O on Rh (with 0.44 of a layer, against the measured 0.5), and the mean absolute error was 0.18 eV (20% of the mean size) in rev-vdW-DF2, 0.33 (37%) in r²SCAN+rVV10, 0.18 (21%) in optB88-vdW and 0.27 (30%) in RPBE. These are too few for a pass.", "A lower arrangement may exist. A fragment that is no step's reactant has seldom had such a start.", "Of 161 random states and tops on covered faces, a search twice as long from another seed found one lower by over 0.1 eV for 29 (18%), by 1.12 eV at most, and only a higher one for 25. It found one for 1 of the 2 that had none.", "In 14 random cases with no spin in the narrower cells, VASP's r²SCAN+rVV10 gave the saddles' heights over their two ends within 0.008 eV of this program's on average (1.0% of their mean size), and 0.04 eV at worst."], "search": "The learned potential PET-MAD relaxed 120 starts, and then 128 changes to the lowest. Some were set aside, as it bonded to a spectator (27 starts); it broke up (5 starts); one of the slab's atoms left its site (2 starts). Another learned potential relaxed the lowest again. DFT relaxed 4 of the proposed structures.", "reaction": "H2O(g) + SiH4(g) + 2 HCl(g) → SiCl2OH* + 3.5 H2(g)", "its_energy_eV": {"covered": {"rev-vdW-DF2": -2.96, "r²SCAN+rVV10": -3.22, "optB88-vdW": -3.1, "RPBE": -1.53, "range": "1.69 eV, 63% of their mean size (0.26 eV without RPBE)", "signs": "agree"}, "clean": {"rev-vdW-DF2": -3.73, "r²SCAN+rVV10": -3.79, "optB88-vdW": -3.83, "RPBE": -2.57}}, "rise_from_the_clean_face_eV": {"rev-vdW-DF2": 0.77, "r²SCAN+rVV10": 0.57, "optB88-vdW": 0.74, "RPBE": 1.04, "range": "0.47 eV, 60% of their mean size (0.20 eV without RPBE)", "signs": "agree"}, "in_rev-vdW-DF2": {"bonded": "Si to 1 Mo and 1 Si; Cl to 1 Si", "bonded_on_the_clean_face": "Si to 1 Mo; Cl to 1 Mo", "bonds_to_the_slab_Å": {"Si3–Mo(s)": [2.55], "Si3–Si(s)": [2.81], "Cl4–Si(s)": [2.33]}, "own_bonds_Å": {"O1–H2": 0.97, "O1–Si3": 1.64, "Si3–Cl4": 2.29, "Si3–Cl5": 2.09}, "bader_charge_e": -0.23, "bader_charges_e": {"O1": -1.37, "H2": 0.59, "Si3": 1.94, "Cl4": -0.67, "Cl5": -0.72}, "work_function_eV": {"the_layer_alone": 5.95, "with_it": 5.59}, "wavenumbers_cm-1": "60 62 98 121 146 153 193 201 246 289 351 481 786 896 3711", "to_the_nearest_spectators_Å": ["Si3–O(l) 2.58", "Cl4–O(l) 2.86", "O1–O(l) 3.00"], "structure_Å": "O1 0.00 0.00 2.23; H2 0.63 -0.39 2.85; Si3 0.44 1.41 1.51; Cl4 -1.11 2.86 2.38; Cl5 2.19 2.00 2.50; Mo(s) 0.10 1.64 -1.00; Si(s) -0.59 3.71 0.28; O(l) -1.75 0.83 0.29; O(l) 0.69 4.56 0.97; O(l) -0.69 -1.83 -0.05"}, "doubts": ["Some of these results are doubtful; see the notes after them."], "notes_on_the_results": {"doubts": ["SiCl2OH*, with the layer, moves an atom of the slab by about 1.32 Å, so it doesn't simply lie on the face as that was cut."]}, "run_times": ["a search for a fragment's layers with the learned potential PET-MAD (104 atoms): 3,660 s on 16 vCPUs (AMD EPYC).", "anneals by molecular dynamics, and relaxations with a learned potential, and not DFT (88 atoms): 90 s on one shared H100.", "relaxations with a learned potential, and not DFT, 2 runs (88 to 93 atoms): 2 s each on one shared H100.", "rev-vdW-DF2 relaxation of a slab in our DFT code, 9 runs (88 to 93 atoms): 62 to 495 s each on 16 vCPUs (AMD EPYC, Intel Xeon).", "rev-vdW-DF2 single point on a slab in our DFT code, with a search for lower electronic states, 6 runs (88 to 93 atoms): 33 to 589 s each on 16 vCPUs (AMD EPYC, Intel Xeon).", "a search for a fragment's poses with the learned potential PET-MAD (77 atoms): 439 s on 16 vCPUs (AMD EPYC).", "a search for a fragment's poses among spectators with the learned potential PET-MAD (93 atoms): 948 s on 16 vCPUs (Intel Xeon).", "r²SCAN+rVV10 single point on a slab in our DFT code, with a search for lower electronic states, 3 runs (88 to 93 atoms): 210 to 665 s each on 16 vCPUs (AMD EPYC, Intel Xeon).", "optB88-vdW single point on a slab in our DFT code, with a search for lower electronic states, 3 runs (88 to 93 atoms): 58 to 121 s each on 16 vCPUs (AMD EPYC, Intel Xeon).", "RPBE single point on a slab in our DFT code, with a search for lower electronic states, 3 runs (88 to 93 atoms): 38 to 64 s each on 16 vCPUs (AMD EPYC).", "rev-vdW-DF2 force constants of an adsorbate by finite differences in our DFT code (93 atoms): 675 s on 16 vCPUs (AMD EPYC)."]}